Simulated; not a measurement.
{"film": "amorphous InGaZnO₄ of low density (5.24 g/cm³)", "defect": "one added H", "method": "Plane-wave PAW DFT in VASP 6.6.1, with the potentials In_d, Ga_d_GW, Zn, O and H, at 450 eV, in a periodic amorphous cell of about 72 metal atoms, made self-consistent at the one k-point (¼, ¼, ¼). Each run begins with a rough one in PBEsol, which in a charged cell gives a BRMIX warning, as it starts from neutral atoms. Every run is a single point at a structure that r²SCAN relaxed in our DFT code, in a cell that a learned potential had quenched. A defect's structure is a minimum from a search about one site. It needn't be the lowest there, nor its charge the stable one. The cell has one defect for about 100 O, and a uniform background cancels any charge. Its O are matched to the perfect film's by the least movement, which also names any vacant site, and a distance from the defect is from the nearest of that site and its H. r²SCAN and LAK are meta-GGAs, and HSE06 is a screened hybrid. A hyperfine coupling, as ESR or ENDOR sees it, is between the cell's one unpaired electron and a nucleus, with the atoms at rest, scalar relativity and no spin–orbit coupling. It has an isotropic (Fermi contact) part and a dipolar one, and its principal values include both. The core's polarisation is included for O, and left out for the metals. The nuclear g-factors are 5.586 for ¹H, −0.758 for ¹⁷O, 1.231 for ¹¹⁵In, 1.344 for ⁶⁹Ga and 0.350 for ⁶⁷Zn, from PySCF's table. An atom's spin is that within its own sphere, so the atoms' spins add up to less than one, and H's small sphere holds only about 37% of a neutral H atom's. The spread is the share of the atoms over which the spin lies, by the participation ratio of their spins' sizes. The pattern's standard deviation is that in field of all the ESR lines together, resolved splittings included, from the couplings of all the cell's In, Ga and H, taken as those isotopes, over all directions, at a g of 2 and in a much greater field. It isn't one line's width, and where one nucleus gives most of it, ESR may see separate lines. In, Ga and Zn count as bonded to O within 2.65, 2.35 and 2.5 Å, and to H within 2.45, 2.2 and 2.25, and H to O within 1.3.", "film's_making": "The film is modelled by 8 cubic, periodic and stoichiometric cells of 168 atoms, with no surface and no hydrogen of their own. A learned potential cooled each from a melt, at 10 K/ps from 1,900 to 700 K, in a swollen box that it then released, which left it less dense, with wider voids. r²SCAN relaxed the cells to zero pressure, though a cube keeps a shear stress of about 1 GPa, and aged them: it put a vacancy (neutral, and +2) or a proton at each O, or a hydride beside each metal atom, relaxed, undid that and relaxed again, and kept any form that was over 0.04 eV lower with no O–O or metal–metal bond. A wider search can still find lower ones. A sputtered or ALD film isn't made so, and its structure may differ.", "known_errors": "Such a form is almost never the stable one, and many sites have none. Of about 2,100, 99% lay over the mean of the two neighbouring charges in HSE06, and a neutral H atom by 1.7 to 3.2 eV. In eight small radicals in r²SCAN, each element's largest principal values were on average within 3% of those of PySCF with all electrons. In another, whose spin lies in a p orbital of O, r²SCAN's isotropic part there was 50% too large, and HSE06's 4%. At a Zn with spin in its d shell, the core's term that is left out can exceed the isotropic coupling. In six defects' cells in r²SCAN, four k-points moved the largest isotropic coupling by at most 3%, though in three the gap closed, so a larger cell, which wasn't tried, might not hold the electron so. LAK's and HSE06's values are at r²SCAN's structure, and would differ at their own. No second code has repeated a film.", "lab_check": "Against the largest principal values at ten nuclei, of interstitial Zn in ZnSe, H in CaF₂, muonium in MgO and the radicals ZnH, GaO and InO, HSE06's median miss was 5%, with eight within 30%, which passes our bars of 15% and three quarters. r²SCAN's was 5%, and LAK's 6%. But the only Ga and In among them, in GaO and InO, were 46 and 68% too small in HSE06, 30 and 44% in r²SCAN, and 10 and 12% in LAK. We found no measured coupling of a vacancy, or in a film.", "series": "Hyperfine couplings: added H atoms in amorphous InGaZnO₄ of low density (5.24 g/cm³)", "cell": {"name": "cell 1, site 128", "atoms_with_no_defect": "In24 Ga24 Zn24 O96", "side_Å": 13.43, "film's_density_g/cm³": 5.24}, "charge": "0", "hydrogen_is": "H on metal", "atoms_within_4_Å_of_the_defect_or_described_below,_by_their_numbers_in_this_cell,_xyz_in_Å": "H 168: 0.00 0.00 0.00; Zn 55: 1.59 0.30 -0.65; Zn 61: -1.59 -0.59 -0.47; O 89: -0.56 -2.32 -0.19; O 152: -2.09 0.52 1.25; O 84: -1.78 1.06 -1.53; O 139: 1.06 1.51 -1.98; O 128: 2.58 0.61 1.04; O 83: 2.34 -1.40 -1.10; In 16: -0.41 2.76 -1.19; Zn 50: 1.44 -2.71 -0.01; O 153: 0.86 2.89 0.68; O 104: -0.42 -1.88 2.65; Ga 46: 1.94 2.12 1.98; In 22: -2.00 -0.57 3.01; Ga 26: -2.53 2.28 1.44; O 93: -3.07 -1.88 -1.05; Zn 70: 2.88 -0.87 2.28; O 92: 2.21 -2.67 1.87; O 129: -1.67 3.55 0.36; In 6: -0.92 -4.02 -1.47", "about_this_form": ["This form is a minimum in r²SCAN, but not in HSE06. Relaxing it in HSE06 in our DFT code led to another structure, with a move of 2.5 Å and a formation energy about 2.1 eV lower, whose highest electron lies in the conduction band. All values here, HSE06's included, are at r²SCAN's structure."], "electrons": "one fewer than O²⁻, OH⁻, H⁻ and H₂ need, as with a neutral H atom or a hole on O", "spin's_spread": {"r²SCAN": 0.052, "LAK": 0.053, "HSE06": 0.043}, "atom_with_the_most_spin_in_its_sphere": {"r²SCAN": "H 168", "LAK": "H 168", "HSE06": "H 168"}, "nuclei,_which_are_any_H_and_the_atoms_with_the_most_spin_or_contact_density": [{"nucleus": "¹H of atom 168", "neighbours_(and_how_many_O_each_metal_has)": "Zn at 1.74 Å (3 O), Zn at 1.76 Å (4 O); nearest O at 2.39 and 2.49 Å", "spin_in_s,_p_and_d": {"r²SCAN": "0.188 0.001 0.000", "LAK": "0.187 0.001 0.000", "HSE06": "0.225 0.000 0.000"}, "isotropic_coupling_MHz": {"HSE06": 853}, "principal_values_MHz": {"HSE06": [851, 852, 856]}}, {"nucleus": "¹⁷O of atom 89", "neighbours_(and_how_many_O_each_metal_has)": "Zn at 2.03 Å (4 O), Zn at 2.05 Å (4 O), In at 2.16 Å (5 O), In at 2.26 Å (5 O)", "from_the_defect_Å": 2.39, "in_the_perfect_film": "Zn at 1.99 Å (4 O), Zn at 2.09 Å (4 O), In at 2.16 Å (5 O), In at 2.26 Å (5 O)", "moved_from_there_Å": 0.22, "spin_in_s,_p_and_d": {"r²SCAN": "0.005 0.120 0.000", "LAK": "0.005 0.127 0.000", "HSE06": "0.006 0.124 0.000"}, "isotropic_coupling_MHz": {"HSE06": -37.9}, "principal_values_MHz": {"HSE06": [-14.5, -14.8, -84.4]}}, {"nucleus": "⁶⁷Zn of atom 55", "neighbours": "O at 1.87, 1.91 and 1.99 Å; H at 1.74 Å; nearest metal Ga at 2.84 Å", "from_the_defect_Å": 1.74, "in_the_perfect_film": "O at 1.86, 1.87, 1.96 and 2.39 Å; nearest metal Ga at 2.71 Å", "moved_from_there_Å": 0.61, "spin_in_s,_p_and_d": {"r²SCAN": "-0.003 0.032 0.058", "LAK": "-0.003 0.031 0.060", "HSE06": "-0.002 0.036 0.051"}, "isotropic_coupling_MHz": {"HSE06": -18.3}, "principal_values_MHz": {"HSE06": [6.2, -26.8, -34.2]}}, {"nucleus": "¹⁷O of atom 84", "neighbours_(and_how_many_O_each_metal_has)": "Zn at 1.97 Å (4 O), In at 2.07 Å (5 O), In at 2.21 Å (6 O)", "from_the_defect_Å": 2.57, "in_the_perfect_film": "Zn at 1.95 Å (4 O), In at 2.06 Å (5 O), In at 2.19 Å (6 O)", "moved_from_there_Å": 0.11, "spin_in_s,_p_and_d": {"r²SCAN": "0.003 0.061 0.000", "LAK": "0.003 0.063 0.000", "HSE06": "0.003 0.061 0.000"}, "isotropic_coupling_MHz": {"HSE06": -20.7}, "principal_values_MHz": {"HSE06": [-8.9, -9.3, -43.8]}}, {"nucleus": "⁶⁷Zn of atom 61", "neighbours": "O at 1.97, 2.03, 2.05 and 2.10 Å; H at 1.76 Å; nearest metal Ga at 3.12 Å", "from_the_defect_Å": 1.76, "in_the_perfect_film": "O at 1.95, 1.99, 2.03 and 2.08 Å; nearest metal Zn at 3.22 Å", "moved_from_there_Å": 0.22, "spin_in_s,_p_and_d": {"r²SCAN": "-0.013 -0.005 0.080", "LAK": "-0.014 -0.007 0.085", "HSE06": "-0.014 -0.004 0.068"}, "isotropic_coupling_MHz": {"HSE06": -63.4}, "principal_values_MHz": {"HSE06": [-48.9, -63.1, -78.2]}}, {"nucleus": "¹¹⁵In of atom 16", "neighbours": "O at 2.07, 2.15, 2.21, 2.22, 2.24 and 2.27 Å; nearest metal Ga at 3.04 Å", "from_the_defect_Å": 3.03, "in_the_perfect_film": "O at 2.07, 2.19, 2.20, 2.20, 2.22 and 2.24 Å; nearest metal Ga at 3.00 Å", "moved_from_there_Å": 0.15, "spin_in_s,_p_and_d": {"r²SCAN": "-0.001 -0.001 0.000", "LAK": "-0.001 -0.001 0.000", "HSE06": "-0.001 -0.001 0.000"}, "isotropic_coupling_MHz": {"HSE06": -25.5}, "principal_values_MHz": {"HSE06": [-25.3, -25.5, -25.7]}}, {"nucleus": "¹¹⁵In of atom 6", "neighbours": "O at 2.09, 2.12, 2.16, 2.16 and 2.21 Å; nearest metal Ga at 3.00 Å", "from_the_defect_Å": 4.37, "in_the_perfect_film": "O at 2.07, 2.11, 2.16, 2.17 and 2.21 Å; nearest metal Ga at 2.98 Å", "moved_from_there_Å": 0.09, "spin_in_s,_p_and_d": {"r²SCAN": "-0.002 0.001 0.002", "LAK": "-0.002 0.000 0.002", "HSE06": "-0.002 0.001 0.002"}, "isotropic_coupling_MHz": {"HSE06": -53.3}, "principal_values_MHz": {"HSE06": [-47.2, -56.1, -56.5]}}], "ESR_pattern's_standard_deviation_mT": {"whole": {"r²SCAN": 14.7, "LAK": 14.7, "HSE06": 16.8}, "without_the_nucleus_that_adds_most": {"r²SCAN": 6.9, "LAK": 7.2, "HSE06": 7.0}}, "run_times": ["r²SCAN single point with spin, and hyperfine couplings, in VASP (169 atoms): 2,669 s on 16 vCPUs (AMD EPYC).", "LAK single point with spin, and hyperfine couplings, in VASP (169 atoms): 2,796 s on 16 vCPUs (AMD EPYC).", "HSE06 single point with spin, and hyperfine couplings, in VASP (169 atoms): 3,570 s on 32 vCPUs (AMD EPYC)."]}